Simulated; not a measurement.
{"formula": "CoCuSb2", "space_group": "P-3m1", "property": "a calculation that gave no result", "of": {"calculation": "the spins' linear response", "settings": {"transition": "Curie", "functional": "r2SCAN"}}, "method": {"name": "the spins' linear response, for the crystal as relaxed in r²SCAN", "program": "dft"}, "notes": ["The remaining notes are on the crystal's structure and ground state.", "r²SCAN puts the magnetic metals Cr, Fe and Co too low in energy beside many of their compounds, so one that has been made can seem unstable, most of all where that element is among its competing phases."], "caution": "The crystal's structure or ground state is in some doubt; see the notes after the results.", "structure": {"cell": {"a": 4.003, "c": 5.143}, "sites": [["Co", "1a", 0, 0, 0], ["Cu", "1b", 0, 0, 0.5], ["Sb", "2d", "1/3", "2/3", 0.2203]], "relaxed_in": "r²SCAN", "starting_structure": "a calculated one, made by putting other elements into a structure from the Materials Project or the Crystallography Open Database and relaxing it with the learned potential PET-OMat"}, "ground_state": {"method": "r²SCAN", "program": "dft", "energy_above_hull_meV_per_atom": 91, "magnetic_order": "ferromagnetic", "kind_of_order_is_decided_in_this_method": false}, "notes_on_the_results": {"notes": ["The calculation in r²SCAN gave no ordering temperature. In this calculation the moments die, so there is nothing to couple.", "The remaining notes are on the crystal's structure and ground state.", "The magnetic order is undecided, since the lowest states are too close to rank with confidence. DFT often gives a metal weak moments that the real one lacks, so this one's may not be real."]}, "run_times": {"this_calculation": ["r²SCAN single point (4 atoms, 288 k-points, spin-polarised, light settings): 11 s on 4 vCPUs (Intel Xeon)."]}}